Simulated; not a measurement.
{"formula": "C14H12Cl2Te2", "space_group": "C2/c", "property": "electric field gradients and quadrupole couplings", "method": {"name": "r²SCAN+rVV10", "program": "dft", "known_error": "In our tests on 74 crystals, 83 quadrupole couplings of various elements lay typically 10% from the measured ones, and within 25% four times in five, though small ones can be far off."}, "notes": ["The gradients are for atoms at rest. Vzz is the tensor's principal value of largest size. A coupling is the size of eQVzz/h, for the isotope's tabulated quadrupole moment Q (Stone, IAEA, INDC(NDS)-0833, 2021). A site's number counts its element's sites in the structure's order.", "Spin–orbit coupling is left out, which can move the gradients at and beside Te. In our tests it moved some heavy elements' by next to nothing, and Bi's in Bi₂Se₃ by over half.", "Our tests had no ²H. Where water or a CH₃, NH₃ or NH₄ group turns, a measured coupling is an average, and can be far smaller.", "The remaining notes are on the crystal's structure and ground state.", "In a crystal of molecules, the gap in r²SCAN+rVV10 was typically 35 to 45% narrower than by G₀W₀ in our tests."], "values": {"sites": {"C1": {"Vzz_1e21_V_per_m2": 3.06, "asymmetry": 0.13}, "C2": {"Vzz_1e21_V_per_m2": -2.4, "asymmetry": 0.36}, "C3": {"Vzz_1e21_V_per_m2": 3.14, "asymmetry": 0.09}, "C4": {"Vzz_1e21_V_per_m2": 2.3, "asymmetry": 0.46}, "C5": {"Vzz_1e21_V_per_m2": 3.28, "asymmetry": 0.05}, "C6": {"Vzz_1e21_V_per_m2": 4.96, "asymmetry": 0.21}, "C7": {"Vzz_1e21_V_per_m2": 3.0, "asymmetry": 0.18}, "H1": {"Vzz_1e21_V_per_m2": 2.87, "asymmetry": 0.06, "isotope": "2H", "quadrupole_coupling_size_MHz": 0.199, "highest_NQR_line_MHz": 0.152}, "H2": {"Vzz_1e21_V_per_m2": 2.82, "asymmetry": 0.05, "isotope": "2H", "quadrupole_coupling_size_MHz": 0.195, "highest_NQR_line_MHz": 0.148}, "H3": {"Vzz_1e21_V_per_m2": 2.73, "asymmetry": 0.05, "isotope": "2H", "quadrupole_coupling_size_MHz": 0.189, "highest_NQR_line_MHz": 0.144}, "H4": {"Vzz_1e21_V_per_m2": 2.86, "asymmetry": 0.06, "isotope": "2H", "quadrupole_coupling_size_MHz": 0.198, "highest_NQR_line_MHz": 0.151}, "H5": {"Vzz_1e21_V_per_m2": 2.72, "asymmetry": 0.04, "isotope": "2H", "quadrupole_coupling_size_MHz": 0.188, "highest_NQR_line_MHz": 0.143}, "H6": {"Vzz_1e21_V_per_m2": 2.81, "asymmetry": 0.07, "isotope": "2H", "quadrupole_coupling_size_MHz": 0.194, "highest_NQR_line_MHz": 0.149}, "Te": {"Vzz_1e21_V_per_m2": -91.5, "asymmetry": 0.39}, "Cl": {"Vzz_1e21_V_per_m2": 34.1, "asymmetry": 0.0, "Vzz_axis": "towards a neighbouring C", "isotope": "35Cl", "quadrupole_coupling_size_MHz": 67.3, "highest_NQR_line_MHz": 33.7}}}, "structure": {"cell": {"a": 23.887, "b": 8.037, "c": 7.662, "beta": 97.86}, "sites": [["C", "8f", 0.0672, 0.0376, 0.1937], ["C", "8f", 0.0884, 0.119, 0.7443], ["C", "8f", 0.0973, 0.1804, 0.2493], ["C", "8f", 0.1403, 0.1335, 0.8535], ["C", "8f", 0.1493, 0.1671, 0.3544], ["C", "8f", 0.1645, 0.2961, 0.9186], ["C", "8f", 0.1703, 0.0112, 0.4064], ["H", "8f", 0.0271, 0.0501, 0.1095], ["H", "8f", 0.0801, 0.3015, 0.2084], ["H", "8f", 0.1324, 0.3872, 0.9397], ["H", "8f", 0.1734, 0.2776, 0.3966], ["H", "8f", 0.1946, 0.2816, 0.0377], ["H", "8f", 0.2102, -0.0005, 0.9925], ["Te", "8f", 0.0404, 0.3294, 0.6403], ["Cl", "8f", 0.2047, 0.3926, 0.7583]], "relaxed_in": "r²SCAN+rVV10", "starting_structure": "a measured one from the Crystallography Open Database"}, "ground_state": {"method": "r²SCAN+rVV10", "program": "dft", "energy_above_hull_meV_per_atom": 191, "magnetic_order": "none"}, "notes_on_the_results": {"notes": ["Among the atoms of Cl, Vzz lies along 2 different directions.", "By Löwdin's projections, Cl's p orbital along the axis of Vzz holds 1.31 electrons, and the two across it 1.96 each on average. These counts move charge from anions to cations, so they compare only between sites with like neighbours, and to about 0.03 electron. In our tests such counts followed large changes of a gradient, but not always those of about 10%.", "The remaining notes are on the crystal's structure and ground state.", "Its volume ends 6% smaller than in the measured structure from which it began. The calculation leaves out thermal and zero-point expansion."]}, "run_times": {"this_property": ["r²SCAN+rVV10 single point with electric field gradients (60 atoms, 60 k-points): 29 s on 16 vCPUs (Intel Xeon).", "r²SCAN+rVV10 single point (60 atoms, 60 k-points): 40 s on 16 vCPUs (Intel Xeon).", "Together these used 18 vCPU-minutes."]}}